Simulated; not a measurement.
{"formula": "Hf3Cu2Zn3", "space_group": "P-62m", "property": "plasma frequency and Fermi velocity", "method": {"name": "r²SCAN", "program": "The DFT code and BoltzTraP2 26.3.1", "known_error": "In our tests on 28 metals, its plasma frequencies missed the measured ones by 13% in the median and were mostly too high, most of all in the magnets Fe and FeSn, at 1.7 and 2.6 times the measured."}, "notes": ["BoltzTraP2 interpolated the bands from 140 irreducible k-points. The sums over the Fermi surface are at 300 K, without spin–orbit coupling. The plasma frequency is Drude's, unscreened. All electrons are taken to have one mean free path λ, which isn't calculated. Correlations that make electrons heavier are left out."], "structure": {"cell": {"a": 6.57, "c": 3.567}, "sites": [["Hf", "3f", 0.3999, 0, 0], ["Cu", "2d", "1/3", "2/3", 0.5], ["Zn", "3g", 0.7651, 0, 0.5]], "relaxed_in": "r²SCAN", "starting_structure": "a calculated one from the Alexandria database"}, "values": {"plasma_frequency_eV": 3.62, "rms_fermi_velocity_1e5_m_per_s": 3.27, "resistivity_times_mean_free_path_1e-16_ohm_m2": 12.8, "lowest_plasma_frequency_eV": 2.39, "highest_plasma_frequency_eV": 5.29, "resistivity_times_mean_free_path_along_best_axis_1e-16_ohm_m2": 6.11, "resistivity_times_mean_free_path_along_worst_axis_1e-16_ohm_m2": 28.5}, "ground_state": {"method": "r²SCAN", "program": "dft", "energy_above_hull_meV_per_atom": 89, "magnetic_order": "none"}, "notes_on_the_results": {"notes": ["The plasma frequency is 2.39 eV in the ab plane and 5.29 along c, with a root mean square of 3.62. On their own k-mesh, these sums have 0.78 states per eV and atom at the Fermi level.", "The resistivity times λ is 28.5 × 10⁻¹⁶ Ω m² in the ab plane and 6.11 along c, with a harmonic mean of 12.8."]}, "run_times": {"this_property": ["r²SCAN single point with band energies, 2 runs (8 atoms, 396 k-points): 19 s (bands at 56 k-points) and 26 s (bands at 140 k-points) on 4 vCPUs (AMD EPYC).", "r²SCAN single point with band energies (8 atoms, 396 k-points, bands at 320 k-points): 22 s on 16 vCPUs (AMD EPYC).", "BoltzTraP2, band interpolation and Boltzmann transport, 2 runs (8 atoms, 6 bands): 5 s (56 irreducible k-points) and 6 s (140 irreducible k-points) on 4 vCPUs (Intel Xeon).", "Together these used 9.6 vCPU-minutes."]}}